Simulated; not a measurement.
{"formula": "CaYCu2Ga4", "space_group": "Amm2", "property": "plasma frequency and Fermi velocity", "method": {"name": "r²SCAN", "program": "The DFT code and BoltzTraP2 26.3.1", "known_error": "In our tests on 28 metals, its plasma frequencies missed the measured ones by 13% in the median and were mostly too high, most of all in the magnets Fe and FeSn, at 1.7 and 2.6 times the measured."}, "notes": ["BoltzTraP2 interpolated the bands from 4640 irreducible k-points. The sums over the Fermi surface are at 300 K, without spin–orbit coupling. The plasma frequency is Drude's, unscreened. All electrons are taken to have one mean free path λ, which isn't calculated. Correlations that make electrons heavier are left out."], "structure": {"cell": {"a": 6.564, "b": 4.277, "c": 10.109}, "sites": [["Ca", "2a", 0, 0, 0], ["Y", "2b", 0.5, 0, 0.165], ["Cu", "2a", 0, 0, 0.2882], ["Cu", "2b", 0.5, 0, 0.8751], ["Ga", "4c", 0.1958, 0, 0.7144], ["Ga", "4c", 0.3062, 0, 0.4486]], "relaxed_in": "r²SCAN", "starting_structure": "a calculated one from the Open Quantum Materials Database"}, "values": {"plasma_frequency_eV": 3.73, "rms_fermi_velocity_1e5_m_per_s": 6.2, "resistivity_times_mean_free_path_1e-16_ohm_m2": 23.4, "lowest_plasma_frequency_eV": 3.58, "highest_plasma_frequency_eV": 3.89, "resistivity_times_mean_free_path_along_best_axis_1e-16_ohm_m2": 20.5, "resistivity_times_mean_free_path_along_worst_axis_1e-16_ohm_m2": 26.5}, "ground_state": {"method": "r²SCAN", "program": "dft", "energy_above_hull_meV_per_atom": 41, "magnetic_order": "none"}, "notes_on_the_results": {"notes": ["The plasma frequency is 3.89 eV along b, 3.71 along a and 3.58 along c, with a root mean square of 3.73. On their own k-mesh, these sums have 0.25 states per eV and atom at the Fermi level.", "The resistivity times λ is 20.5 × 10⁻¹⁶ Ω m² along b, 23.9 along a and 26.5 along c, with a harmonic mean of 23.4."]}, "run_times": {"this_property": ["r²SCAN single point with band energies (8 atoms, 288 k-points, bands at 108 k-points): 31 s on 4 vCPUs (AMD EPYC).", "r²SCAN single point with band energies, 10 runs (8 atoms, 288 k-points): from 19 s (bands at 240 k-points) to 46 s (bands at 1,547 k-points) on 16 vCPUs (AMD EPYC), summing to 5.0 min.", "BoltzTraP2, band interpolation and Boltzmann transport, 4 runs (8 atoms, 6 bands): from 5 s (108 irreducible k-points) to 17 s (1,623 irreducible k-points) on 4 vCPUs (AMD EPYC), summing to 37 s.", "BoltzTraP2, band interpolation and Boltzmann transport (8 atoms, 6 bands, 4,640 irreducible k-points): 69 s on 32 vCPUs (AMD EPYC).", "Together these used 2.0 vCPU-hours."]}}